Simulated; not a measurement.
{"formula": "SrIrGa2", "space_group": "P6_3/mmc", "property": "relaxed structure and formation energy", "method": {"name": "r²SCAN", "program": "dft", "known_error": "On alloys and other crystals with few anions or none in our tests, it missed measured formation enthalpies by 0.05 eV per atom and volumes by 1.5% on average. Its competing phases and elements may have used any of our builds. Put on one zero, their energies agreed within 0.13 meV per atom in nine of ten, but about one magnetic run in fifty ended in another state."}, "notes": ["A learned potential took the relaxation's first steps, and DFT finished it. No distortion of lower symmetry was looked for, except any that an order of spins or orbitals brings, so the crystal may be unstable against one.", "The values with spin–orbit coupling rest on a further run, with no atom moved. All the others leave it out.", "The hull is built from a list of measured and predicted phases of these elements, in the same method. Most of those were relaxed by a learned potential and then loosely by DFT, which in a few left the potential's cell as it was.", "In our tests the cohesive energies of 22 transition metals missed by 0.4 eV per atom on average, and a compound carries its elements' errors in proportion.", "The states at the Fermi level are averaged over about 0.1 eV.", "The formation energy is relative to fcc Sr (ferromagnetic in r²SCAN, unlike the real metal; the moments lower that metal by about 8 meV per Sr atom), fcc Ir and α-Ga."], "values": {"formation_energy_eV_per_atom": -0.613, "energy_above_hull_meV_per_atom": 34, "cohesive_energy_eV_per_atom": 4.26, "band_gap_eV": 0.0, "states_at_fermi_level_per_eV_per_atom": 0.59, "unenhanced_sommerfeld_coefficient_mJ_per_K2_per_mol_of_atoms": 1.4, "density_g_per_cm3": 8.01, "volume_Å3_per_atom": 21.74, "magnetic_order": "none", "formation_energy_with_spin_orbit_eV_per_atom": -0.607, "band_gap_with_spin_orbit_eV": 0.0, "states_at_fermi_level_with_spin_orbit_per_eV_per_atom": 0.53, "dimensions_of_bonding": 3, "is_polar": false, "nearest_neighbours_Å": {"Ir–Ga": 2.54, "Sr–Ga": 3.27}, "neighbours": {"Sr": "8 Ga (6 at 3.27 and 2 at 3.38 Å) and 6 Ir at 3.70 Å", "Ir": "6 Ga at 2.54 Å and 6 Sr at 3.70 Å [icosahedron]", "Ga": "3 Ir at 2.54 Å, 3 Ga at 2.75 Å and 4 Sr (3 at 3.27 and 1 at 3.38 Å)"}, "lowest_mixture_of_other_formulas": [{"formula": "SrIr2Ga2", "space_group": "Fddd", "share_of_atoms": 0.625, "formation_energy_eV_per_atom": -0.674, "structure_is_by_analogy": true}, {"formula": "SrGa2", "space_group": "P6/mmm", "share_of_atoms": 0.375, "formation_energy_eV_per_atom": -0.602, "structure_is_from": "the Materials Project"}], "energy_above_that_mixture_meV_per_atom": 34}, "structure": {"cell": {"a": 4.264, "c": 11.045}, "sites": [["Sr", "2c", "1/3", "2/3", 0.25], ["Ir", "2a", 0, 0, 0], ["Ga", "4f", "1/3", "2/3", 0.5556]], "relaxed_in": "r²SCAN", "before_relaxation": {"source": "a calculated one from the Alexandria database", "space_group": "P6_3/mmc", "cell": {"a": 4.305, "c": 11.062}, "sites": [["Sr", "2c", "1/3", "2/3", 0.25], ["Ir", "2a", 0, 0, 0], ["Ga", "4f", "1/3", "2/3", 0.5577]]}}, "notes_on_the_results": {"notes": ["Another structure of this formula, one built by analogy with a form of SrIrIn₂, in space group Cmcm, lies 6 meV per atom below the crystal. That structure has a formation energy of −0.619 eV per atom and 21.5 Å³ per atom, and is listed with 8 atoms in its primitive cell. On its own mesh of k-points, that structure's gap is zero in r²SCAN.", "No lower state came from starting with parallel or opposed spins."]}, "run_times": {"relaxation_and_ground_state": ["The learned potential PET-MAD, first guess at the structure, which DFT may not use (8 atoms): 8 s on 4 vCPUs (AMD EPYC).", "r²SCAN single point, 7 runs: from 11 s (8 atoms, 256 k-points, light settings) to 39 s (16 atoms, 128 k-points, spin-polarised, light settings) on 4 vCPUs (Intel Xeon), summing to 2.3 min.", "r²SCAN single point, 2 runs (16 atoms, 128 k-points, spin-polarised, light settings): 12 to 14 s each on 16 vCPUs (Intel Xeon).", "r²SCAN relaxation (8 atoms, 324 k-points, 5 steps): 27 s on 4 vCPUs (Intel Xeon).", "r²SCAN single point with band energies (8 atoms, 324 k-points, bands at 128 k-points): 30 s on 4 vCPUs (Intel Xeon).", "r²SCAN single point with density of states (8 atoms, 147 k-points, 1,176-point k-mesh for the density of states): 18 s on 4 vCPUs (Intel Xeon).", "r²SCAN+SOC single point with density of states (8 atoms, 147 k-points, 1,176-point k-mesh for the density of states): 25 s on 16 vCPUs (Intel Xeon).", "Together these used 28 vCPU-minutes."]}}